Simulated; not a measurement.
{"formula": "PdAsTe4", "space_group": "P2/m", "property": "Bader charges", "method": {"name": "r²SCAN+rVV10, with Bader's analysis of the density", "program": "our DFT code", "known_error": "In our tests on over 100 crystals, our DFT code's and VASP's mean charges of an element differed by 0.01 e in the median, and by about 0.3 e at most, in perchlorates, where our DFT code's match a calculation with all the electrons."}, "notes": ["A Bader charge is not an oxidation state: in a salt it's usually smaller, and in an alloy it also counts how the atoms share the space.", "Our own script averages the atoms' charges, and gives any maximum of the density on a bond between two like atoms of a non-metal or metalloid to those atoms.", "Electrons between the atoms, as in an electride, count as an atom's unless the density has a maximum there.", "The values leave out spin–orbit coupling."], "structure": {"cell": {"a": 6.511, "b": 3.948, "c": 6.708, "beta": 110.75}, "sites": [["Pd", "1a", 0, 0, 0], ["As", "1f", 0, 0.5, 0.5], ["Te", "2m", 0.2715, 0, 0.7729], ["Te", "2n", 0.2526, 0.5, 0.2379]], "relaxed_in": "r²SCAN+rVV10", "starting_structure": "a calculated one from the Alexandria database"}, "values": {"mean_charges_e": {"Pd": -0.13, "As": 0.12, "Te": 0.0}, "mean_basin_volumes_Å3": {"Pd": 17.7, "As": 19.3, "Te": 31.1}}, "ground_state": {"method": "r²SCAN+rVV10", "program": "our DFT code", "energy_above_hull_meV_per_atom": 80, "magnetic_order": "none"}, "run_times": {"this_property": ["Our DFT code, r²SCAN+rVV10 single point with Bader charges (6 atoms, 540 k-points): 12 s on 16 vCPUs (AMD EPYC)."]}}